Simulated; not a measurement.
{"formula": "HfAgIn2", "space_group": "P4/mmm", "property": "orbital make-up of the electronic states", "method": {"name": "r²SCAN, with Löwdin's projections of the states", "program": "our DFT code", "known_error": "In our tests on 61 crystals, our DFT code and VASP agreed within 0.05 eV on a centre and 1 point on a share nine times in ten, but another choice of orbitals often changes a share by 10 to 60% of itself, and typically moves a centre by 0.1 eV, or by 0.3 for an early metal's d and 0.7 for a metal's p."}, "notes": ["Our DFT code projects the states on free atoms' orbitals, made orthogonal by Löwdin's method, and our own script averages over energy, so counts and shares are approximate.", "A shell's centre is the mean energy of the middle 80% of its filled states, over all its element's atoms, and its marks are the means around their 10% and 90% points. Its count includes its share of the bonds, so a formally empty shell has one too.", "Energies are from the Fermi level, and states are counted down to −12 eV, or −17 for Hf 5d, In 5s and In 5p. A shell may have gaps between its marks, so its centre is a mean and needn't be a level. Weight in a distant band can pull a mark far out, and the centre too.", "Densities of states are of both spins, and are converged to about 5%, except beside narrow peaks and in dips. Those at the Fermi level are averaged over about 0.1 eV, so beside a steep edge they take in its tail.", "The rest of the states lies in shells that aren't named, such as most elements' outer s, or in no orbital, as between the atoms. Most metals' empty p shells aren't projected on, so their neighbours' counts and shares take in part of that weight.", "These states are calculated without spin–orbit coupling, which would split Hf 5d and In 5p."], "values": {"filled_shells": {"Hf 5d": {"electrons_per_atom": 3.3, "centre_eV": -2.0, "lower_mark_eV": -6.0, "upper_mark_eV": -0.4}, "Ag 4d": {"electrons_per_atom": 9.7, "centre_eV": -5.17, "lower_mark_eV": -5.8, "upper_mark_eV": -3.9}, "In 5s": {"electrons_per_atom": 1.1, "centre_eV": -6.11, "lower_mark_eV": -8.9, "upper_mark_eV": -2.2}, "In 5p": {"electrons_per_atom": 2.3, "centre_eV": -3.39, "lower_mark_eV": -7.4, "upper_mark_eV": -0.8}}, "states_at_the_fermi_level_per_eV_per_atom": 0.32, "mean_states_per_eV_per_atom_in_ranges_from_the_fermi_level": {"−1.5 to 0 eV": 0.53, "−0.3 to 0 eV": 0.32, "0 to 0.3 eV": 0.32, "0 to 1.5 eV": 0.36}, "shares_at_the_fermi_level_percent": {"Hf 5d": 63, "In 5p": 24, "Ag 4d": 4, "In 5s": 2, "the rest": 7}, "states_at_the_fermi_level_per_eV_per_atom_of_its_element": {"Hf 5d": 0.81, "Ag 4d": 0.055, "In 5s": 0.015, "In 5p": 0.15}}, "structure": {"cell": {"a": 4.404, "c": 4.214}, "sites": [["Hf", "1a", 0, 0, 0], ["Ag", "1c", 0.5, 0.5, 0], ["In", "2e", 0, 0.5, 0.5]], "relaxed_in": "r²SCAN", "starting_structure": "a calculated one from the Alexandria database"}, "ground_state": {"method": "r²SCAN", "program": "our DFT code", "energy_above_hull_meV_per_atom": 12, "magnetic_order": "none"}, "notes_on_the_results": {"notes": ["Within 1.5 eV of the Fermi level the density of states, per eV and atom and averaged over about 0.1 eV, is highest (0.68) at the upper end of that range. Within 1.5 eV of the Fermi level it is lowest (0.29) at +0.70 eV."]}, "run_times": {"this_property": ["Our DFT code, r²SCAN single point with density of states (4 atoms, 576 k-points, 3,600-point k-mesh for the density of states): 31 s on 4 vCPUs (AMD EPYC)."]}}